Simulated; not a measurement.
{"what": "Modifying a surface, as before an etch: added HCl, on hydroxylated monoclinic HfO₂(001), with 7.6 bridging OH per nm²", "coverage": "8 HCl molecules in the cell, which is 7.6 per nm², or 2 for each (1×1) cell of the unreconstructed face", "series": "The coverage changes, through 1, 2, 4, 6 and 8 in the cell.", "method": "Plane-wave PAW DFT in our DFT code, with a smooth cutoff centred on 570 eV, a Γ-centred 2×2 mesh, a dipole correction, and Gaussian smearing of 0.02 eV, extrapolated to zero. Slabs and gases were relaxed in r²SCAN+rVV10. RPBE, rev-vdW-DF2 and HSE06 are single points on the r²SCAN+rVV10 structures and lattice, and of those only rev-vdW-DF2 has dispersion. The cell keeps the untreated lattice, so a modified layer can be strained. Energies have no zero-point, thermal or spin–orbit terms, and none is a barrier. Each slab's energy had a search for lower electronic states, spin-polarised ones included (a lighter one in HSE06). Each gas is the lowest of a few shapes, in each functional's own lowest spin, which needn't be the measured ground state.", "starting_surface": "Hf₃₂H₁₆O₇₂, over 105.5 Å². The slab was cut from the bulk crystal, with 4 trilayers, of which the lowest is held. Water was split on it, at places that were sought with the learned potential PET-MAD and ranked in r²SCAN+rVV10. Its back has the same ending, which is held too.", "search": "Basin hopping with short anneals, on the learned potentials PET-MAD-XS and PET-MAD-S (1.6), which have no spin, tried 17,701 structures, with the added atoms on the surface, in its bonds and beneath it. From the lowest, 400 more were tried on another learned potential. The lowest structures on like materials and with other added elements were also tried here, first on a learned potential. The structure shown was missed by this coverage's own search, and made from the lowest on a material with other elements of the same groups. The surface's own atoms could move, but none was added or lost. A structure didn't count if a molecule had come off (but for a hydride that hydrogen bonds hold), if two like added atoms had bonded, if one lay among the held atoms, or if it stood over 6 Å above the starting top. DFT calculated 21 of them and relaxed 18, with PET-MAD-S choosing the optimiser's steps. The lowest in this cell needn't be the real surface's form, nor one that it can reach.", "known_errors": "This surface's values haven't been checked against measurements. On elemental metals, r²SCAN+rVV10 overbound 14 measured adatoms by a mean 12% of their bonds (0.41 eV), and RPBE erred by 5%. Against nine measured enthalpies of reactions among main-group gases, the bare electronic energies were off by a mean 2% (0.16 eV) in r²SCAN+rVV10, 8% in RPBE, 5% in rev-vdW-DF2 and 2% in HSE06. Against four of tungsten's fluorides, which also lack spin–orbit coupling, r²SCAN+rVV10 overbound by a mean 7% (0.9 eV). Removal energies haven't been checked against measurements, and aren't etch rates. They can jump by several eV between coverages, with how well the hole heals. Of about 1,600 whose remaining atoms another calculation also reached, a fifth were over 10% lower with the rest in its lowest known form. RPBE's removal energies can be far below the others'. In one test each on Si, TiN and HfO₂, relaxing the slabs in RPBE at its own volume raised them by 1, 5 and 19% (up to 0.65 eV), which closed under a fifth of that difference. A second search, twice as hard and from another seed, ended over 0.05 eV a cell above or below the first in 3 of 78 plain overlayers, and in 33 of 76 rebuilt layers. Those 33 differed by a median 3% of the mean reaction energy (0.04 eV), and four by over 10%. On the same structures and one k-point, VASP differed from our DFT code by a mean 0.7% in both 173 reaction energies (0.01 eV) and 100 removal energies (0.03 eV). Lower structures can still have been missed. A rebuilt layer's shift of levels depends on the structure that its search ended in, which all the methods share. In 76 such layers a second search moved it by a mean 22% (0.24 eV) in r²SCAN+rVV10, and by up to 2 eV, with a change of sign. It moved 78 plain overlayers' shifts by a mean 4%, and seven of those by 0.05 to 0.5 eV.", "lowest_structure_in_r²SCAN+rVV10": "Back bonds broken in the cell: 4 (4 of them to the starting surface's bridging OH, NHₓ or F). Added atoms that lie beneath a neighbour, other than H on N, O or a halogen: 0. Still whole: 0 of the 8 HCl. Formed, and still on the surface: 2 H₃O⁺.", "reaction_energies_eV (negative is downhill)": [{"reaction": "HCl(g) → HCl(surface, split or whole)", "mean_from_the_starting_surface": {"r²SCAN+rVV10": -1.05, "RPBE": -0.31, "rev-vdW-DF2": -0.89, "HSE06": -0.75}, "methods_on_its_sign": "they agree", "mean_from_6_to_8_in_the_cell": {"r²SCAN+rVV10": -0.56, "RPBE": -0.04, "rev-vdW-DF2": -0.53, "HSE06": -0.32}}], "taking_off_an_atom": {"about": "The energy to take one atom of the surface into the gas, alone or with ligands from within 5 Å. PET-MAD-S ranked up to 12 unlike atoms that have enough within that reach, mostly with only their own and the nearest others, and DFT relaxed what the easiest of those left behind. That had no further search, so each value is an upper bound on its reaction's energy in this cell. A lone atom was taken from a modified site. Bonds and moves are net changes, since a like atom can drop into the hole. Only these products were tried.", "from_this_surface": [{"leaves_as": "HfCl₄(g)", "its_unpaired_electrons_in_r²SCAN+rVV10": 0, "energy_eV": {"r²SCAN+rVV10": 3.9, "RPBE": 0.13, "rev-vdW-DF2": 3.13, "HSE06": 2.28}, "methods_on_the_sign": "they agree", "bonds_cut": {"Hf–Cl": 2, "Hf–O": 5}, "its_ligands": "It had 2 of its 4 ligands, and took 2 from other atoms.", "atoms_tried": 3, "largest_move_of_the_rest_Å": 4.55}, {"leaves_as": "H₂O(g)", "its_unpaired_electrons_in_r²SCAN+rVV10": 0, "energy_eV": {"r²SCAN+rVV10": 1.35, "RPBE": 0.56, "rev-vdW-DF2": 1.24, "HSE06": 1.05}, "methods_on_the_sign": "they agree", "bonds_cut": {"O–H": 1}, "net_bonds_gained_by_the_rest": {"Cl–H": 2}, "its_ligands": "It had 2 of its 2 ligands already.", "atoms_tried": 4, "largest_move_of_the_rest_Å": 1.31}]}, "the_modified_layer": {"about": "All in r²SCAN+rVV10, as means over each group. For the surface's own atoms, two numbers are the values before and after the modification. Bonds are judged by distance. A back bond joins two of the starting surface's atoms, other than H and terminal groups, and counts as broken once it's 25% longer or another atom has gone into it. ICOHP (more negative for a stronger covalent bond, and not a bond energy) and the bond order ICOBI come from our DFT code's own, still provisional projection, and compare only between bonds of the same elements. Bader's charges are left out where their basins are in doubt. Löwdin's depend on the projection, and show only trends.", "added_atoms": [{"atoms": "4 Cl, bonded to 1 Hf", "height_over_those_Å": 2.3, "Bader_charge_e": -0.7, "Löwdin_charge_e": -0.41, "Cl–Hf": {"length_Å": 2.553, "range_Å": [2.51, 2.59], "ICOHP_eV": -3.77, "ICOBI": 0.59}}, {"atoms": "2 Cl, bonded to 2 Hf", "height_over_those_Å": 1.91, "Bader_charge_e": -0.68, "Löwdin_charge_e": -0.33, "Cl–Hf": {"length_Å": 2.64, "range_Å": [2.57, 2.71], "ICOHP_eV": -2.97, "ICOBI": 0.44}}, {"atoms": "2 Cl, held by hydrogen bonds alone", "Bader_charge_e": -0.71, "Löwdin_charge_e": -0.51}, {"atoms": "8 H, bonded to 1 O", "height_over_those_Å": 0.21, "Bader_charge_e": 0.64, "Löwdin_charge_e": 0.39, "H–O": {"length_Å": 0.995, "range_Å": [0.97, 1.02], "ICOHP_eV": -8.53, "ICOBI": 0.68}}], "lowest_and_highest_added_atom_over_the_starting_top_Å": [-0.06, 2.56], "mean_distance_to_the_nearest_like_added_atom_Å": {"Cl": 3.49, "H": 2.6}, "the_surface's_atoms": [{"atoms": "4 Hf, bonded to 1 Cl of the added atoms", "rise_Å": -0.04, "Bader_charge_e": [2.7, 2.72], "change_of_Löwdin_charge_e": -0.05, "back_bonds_an_atom": {"before": 6.5, "kept": 6.0, "broken": 0.5}, "kept_back_bonds": {"to": "O", "length_Å": [2.124, 2.117], "ICOHP_eV": [-4.74, -4.6], "ICOBI": [0.579, 0.536]}}, {"atoms": "2 Hf, bonded to 2 Cl of the added atoms", "rise_Å": 0.13, "Bader_charge_e": [2.69, 2.68], "change_of_Löwdin_charge_e": -0.08, "back_bonds_an_atom": {"before": 6.0, "kept": 5.0, "broken": 1.0}, "kept_back_bonds": {"to": "O", "length_Å": [2.086, 2.126], "ICOHP_eV": [-5.16, -4.67], "ICOBI": [0.639, 0.569]}}, {"atoms": "4 O, bonded to 1 H of the added atoms", "rise_Å": -0.07, "Bader_charge_e": [-1.28, -1.31], "change_of_Löwdin_charge_e": 0.04, "back_bonds_an_atom": {"before": 2.0, "kept": 2.0}, "kept_back_bonds": {"to": "Hf", "length_Å": [1.985, 2.089], "ICOHP_eV": [-6.67, -4.78], "ICOBI": [0.88, 0.548]}}, {"atoms": "2 lifted O, bonded to 2 H of the added atoms", "rise_Å": 3.25, "Bader_charge_e": [-1.29, -1.21], "change_of_Löwdin_charge_e": 0.21, "back_bonds_an_atom": {"before": 2.0, "kept": 0.0, "broken": 2.0}}], "broken_back_bonds_in_the_cell": 4, "held_by_hydrogen_bonds_alone": {"H₃O⁺": 2, "Cl⁻": 2}}, "levels_eV": {"about": "The edges are the highest filled and lowest empty levels on the mesh, from the vacuum over the top face. The whole slab's are often states of its untreated back, so the upper half's take only levels with a third or more of their weight above about the starting slab's middle, and can jump by 1 eV or more as a level crosses that share. They are a thin slab's, which may be surface states, and aren't the bulk's ionisation energy or electron affinity.", "edges": {"r²SCAN+rVV10": {"before": {"whole_slab": [-7.09, -2.26], "upper_half": [-7.09, -2.26]}, "after": {"whole_slab": [-7.47, -3.43], "upper_half": [-7.47, -3.43]}}, "HSE06": {"before": {"whole_slab": [-7.82, -1.85], "upper_half": [-7.85, -1.85]}, "after": {"whole_slab": [-8.06, -3.04], "upper_half": [-8.06, -3.04]}}}, "rise_of_the_vacuum_level_over_the_held_atoms'_potential": {"r²SCAN+rVV10": 1.15, "RPBE": 1.18, "rev-vdW-DF2": 1.07, "HSE06": 1.18}}, "other_structures": {"others_that_r²SCAN+rVV10_relaxed_to_within_0.01_to_0.2_eV_a_cell": 0, "some_with_other_sites_or_bonds (which needn't be the next lowest)": [{"r²SCAN+rVV10_energy_above_this_one_eV_a_cell": 0.36, "added_atoms": "4 Cl bonded to 1 H; 4 Cl bonded to 1 Hf; 4 H bonded to 1 Cl; 4 H bonded to 1 O. Broken bonds of the surface's own: 0."}, {"r²SCAN+rVV10_energy_above_this_one_eV_a_cell": 0.41, "added_atoms": "6 H bonded to 1 O; 2 Cl bonded to 1 H; 2 Cl bonded to 1 Hf; 2 Cl bonded to 2 Hf; 2 Cl held by hydrogen bonds alone; 2 H bonded to 1 Cl. Broken bonds of the surface's own: 2."}]}, "structure": {"about": "Relaxed in r²SCAN+rVV10, in Cartesian Å, and without its 78 deepest atoms.", "cell": [[10.179, 0.0, 0.0], [0.0, 10.368, 0.0], [0.0, 0.0, 31.0]], "added": ["H 7.21 1.88 16.04", "H 7.21 7.06 16.04", "H 8.48 0.98 15.59", "H 8.48 6.16 15.59", "Cl 6.63 3.61 15.47", "Cl 6.63 8.80 15.47", "Cl 9.80 5.96 14.20", "Cl 9.80 0.78 14.20", "Cl 4.68 6.22 14.17", "Cl 4.68 1.03 14.17", "H 2.12 6.39 13.59", "H 2.12 1.20 13.59", "Cl 2.62 8.86 13.57", "Cl 2.62 3.67 13.57", "H 6.63 0.99 13.42", "H 6.63 6.18 13.42"], "others": ["O 7.72 1.02 16.25", "O 7.72 6.20 16.25", "H 7.18 5.36 16.07", "H 7.18 0.17 16.07", "H 7.87 3.64 13.75", "H 7.87 8.82 13.75", "H 5.54 9.14 13.38", "H 5.54 3.95 13.38", "O 8.07 3.72 12.80", "O 8.07 8.90 12.80", "O 7.24 1.19 12.68", "O 7.24 6.37 12.68", "O 2.19 6.30 12.62", "O 2.19 1.12 12.62", "O 5.41 9.17 12.40", "O 5.41 3.99 12.40", "H 1.11 5.10 12.28", "H 1.11 10.28 12.28", "Hf 3.93 0.19 11.93", "Hf 3.93 5.38 11.93", "Hf 8.86 0.22 11.85", "Hf 8.86 5.40 11.85", "O 0.55 4.50 11.74", "O 0.55 9.68 11.74", "Hf 6.78 2.78 11.40", "Hf 6.78 7.96 11.40", "Hf 1.61 7.93 11.40", "Hf 1.61 2.74 11.40", "O 10.02 7.02 11.19", "O 10.02 1.84 11.19", "O 5.09 1.56 11.08", "O 5.09 6.75 11.08", "O 3.21 9.11 10.56", "O 3.21 3.92 10.56", "O 8.29 9.15 10.37", "O 8.29 3.97 10.37", "O 2.72 6.44 10.23", "O 2.72 1.26 10.23", "O 7.80 6.46 10.19", "O 7.80 1.28 10.19", "O 5.89 8.78 9.67", "O 5.89 3.60 9.67"]}, "run_times": ["r²SCAN+rVV10 relaxation of the starting surface in our DFT code, with other functionals' single points (120 atoms): 681 s on 16 vCPUs (AMD EPYC).", "r²SCAN+rVV10 relaxations of a gas in our DFT code, with other functionals' single points, 3 runs (2 to 5 atoms): 191 to 800 s each on 8 vCPUs (AMD EPYC).", "relaxations with the treatment undone, on the learned potential PET-MAD-S (1.6): 36 s on 16 vCPUs (AMD EPYC 9755).", "HSE06 single points in our DFT code, from r²SCAN+rVV10's states (120 atoms): 62 s on one H200.", "basin hopping on the learned potentials PET-MAD-XS and PET-MAD-S (1.6), 2 runs (136 atoms): 4,030 to 4,982 s each on 16 vCPUs (AMD EPYC).", "random changes to structures, with no calculation, 2 runs: 7 s each on 4 vCPUs (AMD EPYC).", "relaxations with a learned potential, and not DFT, 4 runs (136 atoms): 3 to 48 s each on one shared H100.", "r²SCAN+rVV10 relaxations of a coverage's candidates in our DFT code, with other functionals' single points, 2 runs (136 atoms): 1,594 to 6,445 s each on 16 vCPUs (AMD EPYC 9755, Intel Xeon).", "r²SCAN+rVV10 relaxations of the surfaces that products leave behind, in our DFT code, with other functionals' single points (131 atoms): 4,461 s on 16 vCPUs (AMD EPYC 9755).", "HSE06 single points in our DFT code, from r²SCAN+rVV10's states (136 atoms): 152 s on one H100."]}